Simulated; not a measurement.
{"formula": "Y2Mg2Cu", "space_group": "Ibam", "property": "relaxed structure and formation energy", "method": {"name": "r²SCAN", "program": "dft", "known_error": "On alloys and other crystals with few anions or none in our tests, it missed measured formation enthalpies by 0.05 eV per atom and volumes by 1.5% on average. Its competing phases and elements may have used any of our builds. Put on one zero, their energies agreed within 0.13 meV per atom in nine of ten, but about one magnetic run in fifty ended in another state."}, "notes": ["A learned potential took the relaxation's first steps, and DFT finished it. No distortion of lower symmetry was looked for, except any that an order of spins or orbitals brings, so the crystal may be unstable against one.", "The hull is built from a list of measured and predicted phases of these elements, in the same method. Most of those were relaxed by a learned potential and then loosely by DFT, which in a few left the potential's cell as it was.", "In our tests the cohesive energies of 22 transition metals missed by 0.4 eV per atom on average, and a compound carries its elements' errors in proportion.", "The states at the Fermi level are averaged over about 0.1 eV.", "The formation energy is relative to hcp Y (ferromagnetic in r²SCAN, unlike the real metal; the moments lower that metal by about 40 meV per Y atom), hcp Mg and fcc Cu.", "Our list of phases has no other structure of this formula, so none was compared."], "structure": {"cell": {"a": 6.431, "b": 13.638, "c": 5.513}, "sites": [["Y", "8j", 0.1738, 0.1734, 0], ["Mg", "8j", 0.1642, 0.423, 0], ["Cu", "4a", 0, 0, 0.25]], "relaxed_in": "r²SCAN", "before_relaxation": {"source": "a calculated one from the Alexandria database", "space_group": "Ibam", "cell": {"a": 6.419, "b": 13.67, "c": 5.525}, "sites": [["Y", "8j", 0.1718, 0.1747, 0], ["Mg", "8j", 0.1626, 0.4217, 0], ["Cu", "4a", 0, 0, 0.25]]}}, "values": {"formation_energy_eV_per_atom": -0.093, "energy_above_hull_meV_per_atom": 78, "cohesive_energy_eV_per_atom": 3.2, "band_gap_eV": 0.0, "states_at_fermi_level_per_eV_per_atom": 0.69, "unenhanced_sommerfeld_coefficient_mJ_per_K2_per_mol_of_atoms": 1.62, "density_g_per_cm3": 3.98, "volume_Å3_per_atom": 24.18, "magnetic_order": "none", "dimensions_of_bonding": 3, "is_polar": false, "nearest_neighbours_Å": {"Cu–Cu": 2.76, "Mg–Cu": 2.77, "Y–Cu": 2.96}, "neighbours": {"Y": "2 Cu at 2.96 Å, 6 Mg at 3.23 to 3.57 Å and 6 Y (2 at 3.55, 2 at 3.60 and 2 at 3.84 Å)", "Mg": "2 Cu at 2.77 Å, 5 Mg (1 at 2.98 and 4 at 3.47 Å) and 6 Y at 3.23 to 3.57 Å", "Cu": "2 Cu at 2.76 Å, 4 Mg at 2.77 Å and 4 Y at 2.96 Å"}, "lowest_mixture_of_other_formulas": [{"formula": "Y2MgCu2", "space_group": "P4/mbm", "share_of_atoms": 0.5, "formation_energy_eV_per_atom": -0.232, "structure_is_from": "the Materials Project"}, {"formula": "YMg2", "space_group": "P6_3/mmc", "share_of_atoms": 0.3, "formation_energy_eV_per_atom": -0.108, "structure_is_from": "the Materials Project"}, {"formula": "YMg", "space_group": "Pm-3m", "share_of_atoms": 0.2, "formation_energy_eV_per_atom": -0.112, "structure_is_from": "the Materials Project"}], "energy_above_that_mixture_meV_per_atom": 78}, "notes_on_the_results": {"notes": ["No lower state came from starting with parallel or opposed spins."]}, "run_times": {"relaxation_and_ground_state": ["The learned potential PET-MAD, first guess at the structure, which DFT may not use (10 atoms): 16 s on 4 vCPUs (AMD EPYC).", "r²SCAN single point, 9 runs (10 atoms): from 11 s (160 k-points, light settings) to 34 s (147 k-points, spin-polarised, light settings) on 4 vCPUs (AMD EPYC), summing to 3.6 min.", "r²SCAN single point, 3 runs (spin-polarised, light settings): from 9 s (10 atoms, 147 k-points) to 18 s (20 atoms, 80 k-points) on 16 vCPUs (AMD EPYC), summing to 41 s.", "r²SCAN relaxation (10 atoms, 147 k-points, 5 steps): 10 s on 16 vCPUs (AMD EPYC).", "r²SCAN single point with band energies (10 atoms, 200 k-points, bands at 169 k-points): 10 s on 16 vCPUs (AMD EPYC).", "Together these used 32 vCPU-minutes."]}}